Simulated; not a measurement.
{"series": "Guests put into the same voids of amorphous W₃₉Si₂₃N₃₈, in which only the guest changes", "guest": "Ta", "host": "amorphous W₃₉Si₂₃N₃₈", "what": "One extra Ta atom, put in turn into each cell's roomiest void and the roomiest that lies 4.5 Å or more from that, and the lowest way that was found out of the place in which it comes to rest. That can be the site of a host atom, which it has pushed away. These are single hops, often uphill or with neighbours moving too, and not a path across the film.", "method": "Plane-wave PAW DFT in our DFT code, in neutral cells at the host's own lattice, with a Gaussian smearing of 0.1 eV and no vibrational terms. r²SCAN relaxed the atoms to about 0.025 eV/Å, and ran climbing-image elastic bands to 0.06, at the one k-point (¼, ¼, ¼) and without the program's default test that a top has only one unstable direction. Its energies are single points with a search for lower electronic states, on a shifted 2×2×2 mesh, with a smooth cutoff centred on 510 eV, and are extrapolated to no smearing. PBEsol and RPBE have the same structures, scaled to the host's volume in that functional, with no relaxation or search of their own, so a very low barrier can come out negative. They start from r²SCAN's state, or for a foreign guest from V to Ni afresh, with a moment on it.", "search": "The learned potential PET-MAD-S 1.6 let the guest fall, up to six times, to any lower state that it found within 2 Å or behind a barrier under 0.3 eV. It then pulled it in up to 16 directions until it rested in a well 2 Å or more away, and relaxed up to six of those paths. r²SCAN ran up to four of the lowest. From r²SCAN's start, another learned potential then made bands to up to 32 points around the guest, and r²SCAN ran up to three of the lowest. Where r²SCAN met a lower start, both searches proposed again from there, for up to six rounds in all. r²SCAN's lowest band from the last start that moves the guest 1.8 Å or more is given, with any that ends in a well preferred. In 3 of the voids a like guest's result pointed to a much lower path or site, so its path, or its whole structure with this guest in its place, was tried too, with more rounds from any lower start. ", "definitions": "The solution energy is the cell's with the guest, less the host's and that of an atom of the guest's element. Where the host relaxed to a lower state once the guest was taken out, that state is the reference (host_settled_by_eV). The barrier is the path's top over its start, and the top over the element is the sum of those two. Any settling of the glass along the path counts in its top and end. An element's reference is its crystal, relaxed in each functional: body-centred cubic Ta. A rate is (kT/h) exp(−barrier/kT), with that prefactor assumed, for a guest that is already at the start. It ignores the hop back, and so is no rate of diffusion. Neighbours lie within 0.45 Å of the sum of the two covalent radii. Charges and volumes are Bader's, and are null where the program warned of unstable basins at or beside the guest, and for Be, whose charges proved erratic. Moments are Hirshfeld's, and in a host that is otherwise no magnet a small one on the cell alone may be an artefact. atoms_near lists those within 3.6 Å of the guest, by their x, y and z from it in Å. band is at the one k-point, and gives each image's distance of the guest from its start in Å, and its energy in eV. Of the other bands, an unfinished one was usually stopped as too high, so its top is no saddle, and one to no well ends under 0.05 eV below its top. band's_warnings are the program's own codes. estimated_change_at_a_relaxed_volume_eV comes from the pressures and the bulk modulus, and isn't included in any value.", "lab_check": "This missed its check. It rests on three loose measurements of Cu's activation energy, with a mark of 25% on average. The last probably includes the energy of solution, and our mean top over the element is 58% under it. We found no value that we could use for amorphous Ta–N, Ta–Si–N, Ti–Si–N, W–N or a carbide. In 32 scored cases in metallic glasses the same barrier was on average 53% off, and too low in all. So these single hops' barriers and rates shouldn't be taken for those of long-range diffusion. No solution energy was checked.", "known_errors": "Sites differ, so in nitrides and carbides a case's mean solution energy has a standard error of about 0.24 eV (34% of its typical size), and its mean barrier one of 0.23 eV (18%). In other hosts those are 0.16 eV (26%) and 0.18 eV (16%). A missed path leaves a barrier too high, and a missed site leaves a solution energy too high and usually its barrier too low. A settling of the glass that no run exposed counts as binding, and leaves a solution energy too low. The later rounds of the search lowered the first round's top by over 0.1 eV in 161 of 791 voids. In 5% of hops the motion across the top is chiefly the host's, so the barrier of the guest's own step may differ. In 15 cases, a search twice as hard from another seed moved 90 solution energies by a mean of 0.24 eV (31% of their mean size): 22 down and 14 up by over 0.1 eV, and at worst by 2.0. It moved 88 barriers by a mean of 0.29 eV (22% of their mean size): 22 down and 24 up by over 0.1 eV, and at worst by 2.5. It moved those 15 cases' mean barriers by a mean of 0.16 eV (12% of their mean size). Going from the one k-point to the mesh moved 1309 barriers of voids and vacancies by a mean of 0.05 eV (5% of their mean size), and a 3×3×3 mesh then moved 16 voids' barriers by a mean of 0.02 eV (1% of their mean size). VASP's r²SCAN, on the same structures, differed from 23 barriers by a mean of 0.005 eV (0.5% of their mean size). The test of a top's order left 13 voids' barriers unchanged, 12 of them in metallic glasses. Three more, in trial cells of nitrides, gave no comparison, as the repeat found a lower start. No larger cell was tried.", "the_host": {"cells": "3 periodic cells with no surface, chosen from four or five for a low energy and no strong Bragg peak, though so small a cell can be partly ordered or demixed. Learned potentials quenched them from the melt (NEP89, under 1 GPa, at about 7 and 30 K/ps), with springs to keep hot anions from pairing. The learned PET-MAD-S 1.6 annealed each briefly and kept whichever of 330 or more local disturbances, swaps of unlike atoms among them, lowered it, and r²SCAN relaxed it to about zero stress. Such a glass can still settle further, and a deposited film can be more porous, less pure or crystalline.", "atoms_in_a_cell": {"N": 43, "Si": 26, "W": 43}, "in_r²SCAN_without_spin": {"density_g_cm3": 10.99, "one_cell's_rough_bulk_modulus_GPa": 190, "states_at_the_Fermi_level_per_eV_and_atom": 0.27, "mean_Bader_charges_e": {"N": -1.89, "Si": 1.61, "W": 0.91}}}, "over_the_voids": {"solution_energy_eV": {"count": 6, "mean": {"r²SCAN": -0.88, "PBEsol": -1.17, "RPBE": -0.56}, "r²SCAN's_range": [-2.17], "r²SCAN's_standard_error": 0.28, "methods'_agreement_beyond_0.05_eV": {"on_each_member's_sign": {"agree": 6, "disagree": 0}, "on_each_pair's_order": {"agree": 12, "disagree": 2, "too_close_to_tell": 1}}}, "barrier_eV": {"count": 6, "mean": {"r²SCAN": 1.78, "PBEsol": 1.82, "RPBE": 1.64}, "r²SCAN's_range": [0.99, 3.2], "r²SCAN's_standard_error": 0.33, "methods'_agreement_beyond_0.05_eV": {"on_each_member's_sign": {"agree": 6, "disagree": 0}, "on_each_pair's_order": {"agree": 13, "disagree": 0, "too_close_to_tell": 2}}}, "top_over_the_element_eV": {"count": 6, "mean": {"r²SCAN": 0.9, "PBEsol": 0.66, "RPBE": 1.08}, "r²SCAN's_range": [0.47, 1.45], "r²SCAN's_standard_error": 0.17, "methods'_agreement_beyond_0.05_eV": {"on_each_member's_sign": {"agree": 6, "disagree": 0}, "on_each_pair's_order": {"agree": 13, "disagree": 1, "too_close_to_tell": 1}}}}, "voids": [{"cell": 1, "doubts": ["Some of these results are doubtful; see the notes after them."], "solution_energy_eV": {"r²SCAN": -0.52, "PBEsol": -0.79, "RPBE": -0.21}, "barrier_eV": {"r²SCAN": 1.11, "PBEsol": 1.44, "RPBE": 1.13}, "top_over_the_element_eV": {"r²SCAN": 0.59, "PBEsol": 0.65, "RPBE": 0.92}, "end_over_start_eV": {"r²SCAN": 0.74, "PBEsol": 1.02, "RPBE": 0.76}, "log10_of_the_hop's_rate_per_s": {"100 °C": {"r²SCAN": -2.1, "PBEsol": -6.5, "RPBE": -2.3, "spread": 4.4}, "400 °C": {"r²SCAN": 4.8, "PBEsol": 2.4, "RPBE": 4.7, "spread": 2.4}}, "host_settled_by_eV": {"r²SCAN": 0.89}, "in_r²SCAN": {"start's_distance_from_the_void_Å": 0.8, "at_the_start": {"neighbours": {"N": {"count": 4, "shortest_Å": 2.12, "mean_Å": 2.22}, "Si": {"count": 4, "shortest_Å": 2.62, "mean_Å": 2.87}, "W": {"count": 7, "shortest_Å": 2.8, "mean_Å": 3.2}}, "charge_e": 1.69, "volume_Å³": 13.3, "moment_μB": 0.0}, "host_atoms_displaced_over_1_Å_at_the_start": {"W": 2}, "rise_in_the_cell's_pressure_on_insertion_GPa": 0.42, "estimated_change_at_a_relaxed_volume_eV": {"solution_energy": -0.02, "barrier": -0.15}, "at_the_top": {"neighbours": {"N": {"count": 5, "shortest_Å": 2.0, "mean_Å": 2.16}, "Si": {"count": 5, "shortest_Å": 2.99, "mean_Å": 3.12}, "W": {"count": 2, "shortest_Å": 2.73, "mean_Å": 3.17}}, "charge_e": 2.29, "volume_Å³": 12.0, "moment_μB": 0.0, "atoms_near": "N -0.53 1.30 -1.43; N 2.06 -0.17 0.10; N 0.44 1.38 1.50; N -1.92 -1.11 0.14; N -0.33 -1.84 -1.53; W -0.24 -2.66 0.56; Si 0.45 0.94 -2.80; N 1.80 0.01 -2.47; Si -2.06 -1.70 -1.53; Si 2.80 0.64 -1.24; Si 0.79 0.63 3.05; Si 1.67 2.66 0.69; Si -1.03 2.45 1.89; N 0.79 -2.51 2.15; Si 3.05 -0.48 1.45; N -0.52 -0.45 3.35; N 2.39 2.29 -0.89; Si -3.34 -0.27 0.75; N 1.71 -3.00 -0.48"}, "moving_most_across_the_top": "the guest", "at_the_end": {"neighbours": {"N": {"count": 5, "shortest_Å": 1.98, "mean_Å": 2.15}, "Si": {"count": 3, "shortest_Å": 2.77, "mean_Å": 2.9}, "W": {"count": 1, "shortest_Å": 2.73, "mean_Å": 2.73}}, "charge_e": 2.17, "volume_Å³": 12.4, "moment_μB": 0.0}, "jump_Å": 2.19, "neighbours_left_behind": 11, "other_atoms_that_moved_over_1_Å": ["N 1.5", "Si 1.3"], "band": [[0.0, 0.0], [0.3, 0.14], [0.4, 0.24], [0.4, 0.11], [0.3, 0.15], [0.7, 0.34], [1.1, 0.83], [1.3, 0.94], [1.7, 1.17], [2.2, 0.89], [2.2, 0.83]], "other_bands'_tops_eV": ["2.27", "2.71", "1.86 (to no well)", "2.84 (unfinished)", "3.60 (unfinished)", "3.04 (unfinished)"], "moved_with_spin": false, "rise_in_the_cell's_pressure_from_start_to_top_GPa": 1.55}, "notes_on_the_results": {"doubts": ["The host settled by 0.9 eV around this guest, so its cell is no longer quite the one that other guests met."]}}, {"cell": 1, "doubts": ["Some of these results are doubtful; see the notes after them."], "solution_energy_eV": {"r²SCAN": -2.17, "PBEsol": -2.31, "RPBE": -1.68}, "barrier_eV": {"r²SCAN": 3.2, "PBEsol": 3.29, "RPBE": 2.79}, "top_over_the_element_eV": {"r²SCAN": 1.02, "PBEsol": 0.99, "RPBE": 1.12}, "end_over_start_eV": {"r²SCAN": 2.89, "PBEsol": 2.93, "RPBE": 2.46}, "log10_of_the_hop's_rate_per_s": {"100 °C": {"r²SCAN": -30.3, "PBEsol": -31.6, "RPBE": -24.9, "spread": 6.7}, "400 °C": {"r²SCAN": -10.8, "PBEsol": -11.5, "RPBE": -7.8, "spread": 3.7}}, "host_settled_by_eV": {"r²SCAN": 0.89}, "in_r²SCAN": {"start's_distance_from_the_void_Å": 1.7, "at_the_start": {"neighbours": {"N": {"count": 3, "shortest_Å": 1.96, "mean_Å": 1.99}, "Si": {"count": 3, "shortest_Å": 2.52, "mean_Å": 2.9}, "W": {"count": 3, "shortest_Å": 2.74, "mean_Å": 3.0}}, "charge_e": 1.88, "volume_Å³": 13.4, "moment_μB": 0.0, "atoms_near": "N -1.43 -1.33 -0.15; N 1.22 0.94 1.25; N -0.73 1.87 -0.30; Si 1.22 -0.37 -2.17; W 1.45 2.28 -0.45; N -1.47 -0.28 2.50; Si -2.08 -1.54 1.41; W -0.45 1.81 -2.39; N 0.82 -2.97 0.44; Si -2.30 2.25 0.25; W -1.60 -1.75 -2.19; Si 1.00 2.25 2.32; N -1.71 0.32 -2.90; Si 2.18 -2.37 1.29; N 3.16 -1.57 0.05"}, "host_atoms_displaced_over_1_Å_at_the_start": {"N": 3, "Si": 1}, "rise_in_the_cell's_pressure_on_insertion_GPa": 0.62, "estimated_change_at_a_relaxed_volume_eV": {"solution_energy": -0.08, "barrier": -0.49}, "at_the_top": {"neighbours": {"N": {"count": 2, "shortest_Å": 1.94, "mean_Å": 1.96}, "Si": {"count": 4, "shortest_Å": 2.57, "mean_Å": 2.86}, "W": {"count": 4, "shortest_Å": 2.64, "mean_Å": 2.88}}, "charge_e": 1.67, "volume_Å³": 13.8, "moment_μB": 0.0, "atoms_near": "N -1.58 0.93 0.64; N 0.60 -0.96 1.61; Si 1.01 1.97 -1.30; W -2.08 0.62 -1.50; Si 1.02 -2.31 -1.16; W 2.65 -0.35 -1.11; N 2.64 0.76 1.08; W 0.65 -0.13 -2.89; Si 1.83 -0.11 2.40; W -1.45 -2.04 -1.72; Si -0.59 -1.80 2.42; Si -2.30 0.85 2.22; N -1.75 -0.62 2.93"}, "moving_most_across_the_top": "W, 4.4 Å from the guest", "at_the_end": {"neighbours": {"N": {"count": 2, "shortest_Å": 1.96, "mean_Å": 1.96}, "Si": {"count": 4, "shortest_Å": 2.62, "mean_Å": 2.87}, "W": {"count": 4, "shortest_Å": 2.62, "mean_Å": 2.82}}, "charge_e": 1.63, "volume_Å³": 13.6, "moment_μB": 0.0}, "jump_Å": 2.57, "neighbours_left_behind": 6, "other_atoms_that_moved_over_1_Å": ["Si 1.5"], "band": [[0.0, 0.0], [0.5, 0.33], [1.0, 0.23], [1.2, 0.62], [1.6, 2.15], [2.0, 2.8], [2.1, 3.1], [2.4, 3.11], [2.5, 3.14], [2.5, 2.98], [2.6, 2.87]], "other_bands'_tops_eV": ["3.14", "3.42 (unfinished)", "3.45 (unfinished)", "3.54 (unfinished)", "4.14 (unfinished)"], "moved_with_spin": false, "rise_in_the_cell's_pressure_from_start_to_top_GPa": 2.51}, "notes_on_the_results": {"doubts": ["The motion across the top is chiefly that of other atoms, so the barrier of the hopping atom's own step may differ.", "The host settled by 0.9 eV around this guest, so its cell is no longer quite the one that other guests met."]}}, {"cell": 2, "solution_energy_eV": {"r²SCAN": -0.68, "PBEsol": -1.02, "RPBE": -0.44}, "barrier_eV": {"r²SCAN": 2.14, "PBEsol": 2.09, "RPBE": 2.12}, "top_over_the_element_eV": {"r²SCAN": 1.45, "PBEsol": 1.07, "RPBE": 1.69}, "end_over_start_eV": {"r²SCAN": 2.04, "PBEsol": 2.07, "RPBE": 2.03}, "log10_of_the_hop's_rate_per_s": {"100 °C": {"r²SCAN": -16.0, "PBEsol": -15.3, "RPBE": -15.8, "spread": 0.7}, "400 °C": {"r²SCAN": -2.9, "PBEsol": -2.5, "RPBE": -2.7, "spread": 0.4}}, "in_r²SCAN": {"start's_distance_from_the_void_Å": 1.8, "at_the_start": {"neighbours": {"N": {"count": 4, "shortest_Å": 2.12, "mean_Å": 2.16}, "Si": {"count": 4, "shortest_Å": 2.62, "mean_Å": 2.81}, "W": {"count": 5, "shortest_Å": 2.75, "mean_Å": 3.23}}, "charge_e": 1.83, "volume_Å³": 13.0, "moment_μB": 0.0, "atoms_near": "N -1.39 0.04 -1.60; N 0.08 0.05 2.14; N -1.01 1.94 0.13; N 0.89 -1.16 -1.63; Si 1.74 1.91 0.42; Si 1.74 -0.98 1.75; W -0.30 1.98 -1.88; W 2.17 0.51 -1.79; Si -0.55 -1.07 -2.63; Si 0.59 1.72 2.46; W 2.29 -2.27 -0.60; Si -1.44 -2.91 0.63; Si -0.61 -1.36 3.00; Si -1.88 2.44 1.54; W 3.51 0.05 0.31"}, "host_atoms_displaced_over_1_Å_at_the_start": {}, "rise_in_the_cell's_pressure_on_insertion_GPa": 0.41, "estimated_change_at_a_relaxed_volume_eV": {"solution_energy": -0.01, "barrier": 0.01}, "at_the_top": {"neighbours": {"N": {"count": 6, "shortest_Å": 2.08, "mean_Å": 2.22}, "Si": {"count": 5, "shortest_Å": 2.71, "mean_Å": 2.88}, "W": {"count": 1, "shortest_Å": 3.32, "mean_Å": 3.32}}, "charge_e": 2.4, "volume_Å³": 11.4, "moment_μB": 0.0}, "moving_most_across_the_top": "Si, 2.8 Å from the guest", "at_the_end": {"neighbours": {"N": {"count": 6, "shortest_Å": 2.1, "mean_Å": 2.23}, "Si": {"count": 5, "shortest_Å": 2.7, "mean_Å": 2.91}, "W": {"count": 1, "shortest_Å": 3.41, "mean_Å": 3.41}}, "charge_e": 2.41, "volume_Å³": 11.6, "moment_μB": 0.0}, "jump_Å": 2.14, "neighbours_left_behind": 9, "other_atoms_that_moved_over_1_Å": ["Si 1.1"], "band": [[0.0, 0.0], [0.3, 0.23], [0.9, 1.61], [1.6, 1.32], [1.8, 1.58], [1.9, 1.81], [2.0, 2.12], [2.1, 2.05]], "other_bands'_tops_eV": ["2.77 (unfinished)", "3.18 (unfinished)", "3.57 (unfinished)"], "moved_with_spin": false, "rise_in_the_cell's_pressure_from_start_to_top_GPa": -0.66}}, {"cell": 2, "solution_energy_eV": {"r²SCAN": -1.06, "PBEsol": -1.3, "RPBE": -0.75}, "barrier_eV": {"r²SCAN": 1.66, "PBEsol": 1.64, "RPBE": 1.48}, "top_over_the_element_eV": {"r²SCAN": 0.6, "PBEsol": 0.34, "RPBE": 0.73}, "end_over_start_eV": {"r²SCAN": 1.14, "PBEsol": 1.15, "RPBE": 1.04}, "log10_of_the_hop's_rate_per_s": {"100 °C": {"r²SCAN": -9.5, "PBEsol": -9.2, "RPBE": -7.1, "spread": 2.4}, "400 °C": {"r²SCAN": 0.7, "PBEsol": 0.9, "RPBE": 2.0, "spread": 1.3}}, "in_r²SCAN": {"start's_distance_from_the_void_Å": 1.2, "at_the_start": {"neighbours": {"N": {"count": 4, "shortest_Å": 2.11, "mean_Å": 2.16}, "Si": {"count": 2, "shortest_Å": 2.75, "mean_Å": 2.97}, "W": {"count": 8, "shortest_Å": 2.72, "mean_Å": 3.08}}, "charge_e": 1.78, "volume_Å³": 12.0, "moment_μB": 0.0, "atoms_near": "N -1.38 0.69 1.44; N 0.99 1.86 0.34; N 1.06 -0.88 1.70; N -1.59 -0.22 -1.51; W -0.16 -2.50 1.05; W 1.54 -1.14 -1.93; Si -1.24 1.54 -1.91; W 0.28 0.65 2.78; W 1.17 2.08 -1.87; W 2.63 -1.47 0.47; W -0.94 -2.38 -1.72; Si -2.65 1.62 0.76; N -2.29 2.38 -0.77; W -2.71 -1.09 1.83"}, "host_atoms_displaced_over_1_Å_at_the_start": {"N": 1}, "rise_in_the_cell's_pressure_on_insertion_GPa": 0.27, "estimated_change_at_a_relaxed_volume_eV": {"solution_energy": 0.0, "barrier": -0.03}, "at_the_top": {"neighbours": {"N": {"count": 5, "shortest_Å": 2.14, "mean_Å": 2.35}, "W": {"count": 8, "shortest_Å": 2.59, "mean_Å": 2.99}}, "charge_e": 1.5, "volume_Å³": 13.6, "moment_μB": 0.0, "atoms_near": "N -0.20 -1.86 1.04; N -0.03 1.95 -0.90; N -2.19 0.56 0.39; N 2.37 -0.38 0.26; W 2.00 1.37 -0.90; W -1.23 2.33 0.68; W 1.31 -2.40 -0.38; N 1.18 0.22 2.49; W -1.84 -0.86 1.88; W 0.06 -1.77 -2.54; W -0.01 1.41 -2.85; W 0.23 1.97 2.63; Si 2.74 -0.17 1.94; W -1.63 -3.08 0.17"}, "moving_most_across_the_top": "the guest", "at_the_end": {"neighbours": {"N": {"count": 5, "shortest_Å": 2.1, "mean_Å": 2.2}, "Si": {"count": 1, "shortest_Å": 3.01, "mean_Å": 3.01}, "W": {"count": 7, "shortest_Å": 2.63, "mean_Å": 3.01}}, "charge_e": 1.78, "volume_Å³": 12.2, "moment_μB": 0.0}, "jump_Å": 2.35, "neighbours_left_behind": 7, "other_atoms_that_moved_over_1_Å": ["W 1.3", "N 1.0"], "band": [[0.0, 0.0], [0.0, 0.17], [0.1, 0.19], [0.0, 0.67], [0.1, 0.59], [0.2, 0.63], [0.9, 0.72], [1.2, 1.09], [1.8, 1.69], [2.2, 1.37], [2.4, 1.17]], "other_bands'_tops_eV": ["2.50", "2.83 (unfinished)", "3.27 (unfinished)", "3.57 (unfinished)", "3.77 (unfinished)"], "moved_with_spin": false, "rise_in_the_cell's_pressure_from_start_to_top_GPa": 0.89}}, {"cell": 3, "doubts": ["Some of these results are doubtful; see the notes after them."], "solution_energy_eV": {"r²SCAN": -0.52, "PBEsol": -0.95, "RPBE": -0.12}, "barrier_eV": {"r²SCAN": 0.99, "PBEsol": 1.06, "RPBE": 0.8}, "top_over_the_element_eV": {"r²SCAN": 0.47, "PBEsol": 0.11, "RPBE": 0.68}, "end_over_start_eV": {"r²SCAN": 0.17, "PBEsol": 0.17, "RPBE": -0.2}, "log10_of_the_hop's_rate_per_s": {"100 °C": {"r²SCAN": -0.5, "PBEsol": -1.5, "RPBE": 2.1, "spread": 3.6}, "400 °C": {"r²SCAN": 5.7, "PBEsol": 5.2, "RPBE": 7.1, "spread": 1.9}}, "in_r²SCAN": {"start's_distance_from_the_void_Å": 1.5, "at_the_start": {"neighbours": {"N": {"count": 4, "shortest_Å": 1.95, "mean_Å": 2.07}, "Si": {"count": 2, "shortest_Å": 3.0, "mean_Å": 3.07}, "W": {"count": 3, "shortest_Å": 2.85, "mean_Å": 3.12}}, "charge_e": 2.09, "volume_Å³": 13.8, "moment_μB": 0.0, "atoms_near": "N 0.16 -0.87 -1.74; N -1.02 -0.55 1.68; N 1.83 0.07 0.94; N -1.55 1.56 -0.46; W 1.56 2.13 1.07; W 0.76 -0.04 2.81; Si -0.46 2.57 -1.48; Si 0.50 -2.55 -1.77; Si -2.10 2.34 1.17; Si -2.10 -1.92 1.83; N 0.57 3.36 -0.30; N 1.60 -2.98 -0.57; Si 3.49 0.27 0.35; Si -3.14 1.15 -1.23; N -2.21 -2.78 0.31; N 3.34 -0.63 -1.10"}, "host_atoms_displaced_over_1_Å_at_the_start": {"N": 1, "W": 2}, "rise_in_the_cell's_pressure_on_insertion_GPa": -0.33, "estimated_change_at_a_relaxed_volume_eV": {"solution_energy": 0.0, "barrier": -0.01}, "at_the_top": {"neighbours": {"N": {"count": 5, "shortest_Å": 2.01, "mean_Å": 2.1}, "Si": {"count": 3, "shortest_Å": 2.69, "mean_Å": 3.02}, "W": {"count": 6, "shortest_Å": 2.82, "mean_Å": 3.43}}, "charge_e": 2.39, "volume_Å³": 11.8, "moment_μB": 0.0, "atoms_near": "N -1.43 0.52 1.31; N -0.28 0.23 -2.01; N 1.34 1.39 0.66; N -0.32 -1.89 0.91; N 1.13 -1.71 -1.02; Si -0.02 -1.48 -2.25; W 0.06 1.34 2.48; N 2.76 -1.32 0.80; Si 2.78 -1.17 -1.00; Si -2.70 -0.63 1.58; N 2.86 0.63 -1.37; W 1.99 -0.64 2.52; N -2.91 -1.56 0.12; Si 3.01 1.57 0.05; W 1.29 -3.16 0.61; N -1.40 -2.49 -2.03"}, "moving_most_across_the_top": "N, 6.6 Å from the guest", "at_the_end": {"neighbours": {"N": {"count": 6, "shortest_Å": 2.08, "mean_Å": 2.13}, "Si": {"count": 3, "shortest_Å": 2.72, "mean_Å": 2.97}, "W": {"count": 5, "shortest_Å": 2.88, "mean_Å": 3.27}}, "charge_e": 2.48, "volume_Å³": 10.5, "moment_μB": 0.0}, "jump_Å": 1.82, "neighbours_left_behind": 4, "other_atoms_that_moved_over_1_Å": ["N 1.1", "N 1.0", "W 1.0"], "band": [[0.0, 0.0], [0.7, 0.22], [1.1, 0.85], [1.4, 0.67], [1.4, 1.06], [1.6, 0.64], [1.8, 0.32], [1.8, 0.1], [1.8, 0.33], [1.8, -0.07], [1.8, 0.24]], "band's_warnings": ["neb_end_point"], "other_bands'_tops_eV": ["4.08", "4.53 (unfinished)"], "proposed_paths_that_gave_no_band": 1, "moved_with_spin": false, "rise_in_the_cell's_pressure_from_start_to_top_GPa": 0.93}, "notes_on_the_results": {"doubts": ["The motion across the top is chiefly that of other atoms, so the barrier of the hopping atom's own step may differ."]}}, {"cell": 3, "doubts": ["Some of these results are doubtful; see the notes after them."], "solution_energy_eV": {"PBEsol": -0.64, "RPBE": -0.19}, "barrier_eV": {"r²SCAN": 1.61, "PBEsol": 1.43, "RPBE": 1.51}, "top_over_the_element_eV": {"PBEsol": 0.79, "RPBE": 1.32}, "end_over_start_eV": {"r²SCAN": 0.68, "PBEsol": 0.95, "RPBE": 0.74}, "log10_of_the_hop's_rate_per_s": {"100 °C": {"r²SCAN": -8.8, "PBEsol": -6.4, "RPBE": -7.5, "spread": 2.4}, "400 °C": {"r²SCAN": 1.1, "PBEsol": 2.4, "RPBE": 1.9, "spread": 1.3}}, "host_settled_by_eV": {"r²SCAN": 0.65}, "in_r²SCAN": {"start's_distance_from_the_void_Å": 0.3, "at_the_start": {"neighbours": {"N": {"count": 4, "shortest_Å": 2.09, "mean_Å": 2.16}, "Si": {"count": 4, "shortest_Å": 2.59, "mean_Å": 2.76}, "W": {"count": 4, "shortest_Å": 2.68, "mean_Å": 2.78}}, "charge_e": 1.71, "volume_Å³": 11.9, "moment_μB": 0.0, "atoms_near": "N -1.16 -1.73 0.01; N -0.55 1.93 0.63; N 1.02 0.10 1.91; N -0.74 1.13 -1.86; Si -2.18 -0.78 1.17; Si 0.00 -2.44 -1.02; W -2.34 1.27 -0.38; W -0.77 0.93 2.48; Si 0.98 1.37 -2.20; W 2.08 -1.16 -1.50; W 2.42 -1.11 1.11; Si 0.85 2.89 0.40; N 1.57 2.68 -1.21; N -2.77 -0.42 -1.83; N 1.12 -2.51 1.91; Si -1.49 0.01 -3.08; Si 0.66 -1.41 3.22"}, "host_atoms_displaced_over_1_Å_at_the_start": {"Si": 1}, "rise_in_the_cell's_pressure_on_insertion_GPa": 1.58, "estimated_change_at_a_relaxed_volume_eV": {"solution_energy": -0.09, "barrier": 0.04}, "at_the_top": {"neighbours": {"N": {"count": 5, "shortest_Å": 2.11, "mean_Å": 2.37}, "Si": {"count": 3, "shortest_Å": 2.59, "mean_Å": 2.74}, "W": {"count": 5, "shortest_Å": 2.75, "mean_Å": 3.0}}, "charge_e": 1.62, "volume_Å³": 13.1, "moment_μB": 0.0, "atoms_near": "N 0.36 -0.50 2.01; N -1.27 1.54 0.74; N -1.40 0.59 -1.83; N 0.81 2.00 -1.04; Si 0.10 2.53 0.55; W 1.77 -1.74 1.17; W 1.46 -1.80 -1.48; Si 0.10 1.27 -2.45; N 1.32 1.98 1.56; Si -0.72 -2.63 -0.86; W -1.45 0.32 2.45; W -2.84 0.59 -0.28; Si 3.23 -0.30 -0.39; Si -2.77 -1.45 1.18; N -2.09 -2.68 0.13"}, "moving_most_across_the_top": "the guest", "at_the_end": {"neighbours": {"N": {"count": 3, "shortest_Å": 2.15, "mean_Å": 2.26}, "Si": {"count": 4, "shortest_Å": 2.56, "mean_Å": 2.75}, "W": {"count": 6, "shortest_Å": 2.54, "mean_Å": 2.9}}, "charge_e": 1.38, "volume_Å³": 13.0, "moment_μB": 0.0}, "jump_Å": 2.9, "neighbours_left_behind": 7, "other_atoms_that_moved_over_1_Å": [], "band": [[0.0, 0.0], [0.1, 0.25], [0.5, 1.34], [0.9, 1.59], [1.5, 1.51], [1.7, 1.4], [2.2, 1.55], [2.7, 1.04], [2.9, 0.88]], "other_bands'_tops_eV": ["1.59", "1.59", "2.21 (unfinished)", "2.66 (unfinished)", "3.25 (unfinished)"], "moved_with_spin": false, "rise_in_the_cell's_pressure_from_start_to_top_GPa": -0.51}, "notes_on_the_results": {"doubts": ["The host settled by 0.7 eV around this guest, so its cell is no longer quite the one that other guests met."]}}], "run_times": ["a search for paths on the learned potential PET-MAD-S 1.6 (113 atoms): 3,035 s on 16 vCPUs (Intel Xeon).", "r²SCAN relaxations and elastic bands in our DFT code, for a guest in a void, 23 runs (113 atoms): 37 to 216 s each on one H100.", "searches for saddles and their ends with a learned potential, and not DFT, 10 runs (113 atoms): 46 to 157 s each on one shared H100.", "a search for paths on the learned potential PET-MAD-S 1.6, 4 runs (113 atoms): 1,689 to 2,873 s each on 4 vCPUs (AMD EPYC, Intel Xeon).", "searches for lower electronic states, and single points in r²SCAN, PBEsol and RPBE, in our DFT code, 10 runs (112 to 113 atoms): 30 to 119 s each on one H100.", "r²SCAN relaxation of an element's crystal in our DFT code (1 atoms): 11 s on 8 vCPUs (AMD EPYC).", "PBEsol relaxation of an element's crystal in our DFT code (1 atoms): 8 s on 8 vCPUs (AMD EPYC).", "RPBE relaxation of an element's crystal in our DFT code (1 atoms): 9 s on 8 vCPUs (AMD EPYC).", "searches for lower electronic states, and single points in r²SCAN, PBEsol and RPBE, in our DFT code, 2 runs (112 atoms): 32 s each on one H200."]}